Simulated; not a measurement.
{"fragment": "CH3CH(CH3)OH", "formula": "C3H8O", "covered_by": "Cl*, 6 in the cell, or 6.0 a nm²", "face": "Rh(111)", "about": "Part of a network of reactions for the thermal atomic layer deposition of Rh on itself. The slab was cut from the crystal at rev-vdW-DF2's lattice (a = 3.811 Å), and is 6.6 Å thick, with its lowest 50% of atoms held. In rev-vdW-DF2's tests of this slab with Cl, CO and an adatom, a finer k-mesh than the energies' moved an energy of adsorption by up to 0.01 eV (0.6%), a wider cell (where the site was the same) by 0.04 eV (2.1%), and more held layers by 0.06 eV (3.0%), where the percentages are of those energies' mean size. The clean slab has no moment in rev-vdW-DF2, but r²SCAN+rVV10 has a magnetic state that is 3 meV an atom lower, which isn't used.", "method": "Plane-wave PAW DFT in our DFT code. rev-vdW-DF2 made the structures and vibrations, from starts that learned potentials proposed, and r²SCAN+rVV10, optB88-vdW and RPBE are single points on those structures. optB88-vdW is close kin to rev-vdW-DF2, so their agreement shows little. RPBE has no dispersion, so it binds large fragments too weakly, to the slab and to each other. A star marks what is adsorbed. Energies are electronic, with no zero-point energy unless they say so. PET-MAD ran with D3 dispersion. The slab is Rh64, with its lowest 32 atoms held, in a cell of 1.01 nm² by 25 Å, with a dipole correction. Its k-mesh is 2×2 shifted for structures and 3×3 shifted for energies, which are extrapolated from a Gaussian smearing of 0.2 eV. Each energy had a search for lower electronic states. rev-vdW-DF2's also tested for a magnet, and the other methods have spin only where it found one. In a bond or a structure the slab's atoms are marked (s) and the layer's (l), and z is from the slab's highest atom under the layer alone. Atoms count as bonded within 1.22 times the sum of their covalent radii plus 0.1 Å, and hollows of different stacking aren't told apart. Wavenumbers are with the slab held still, so by the reduced mass the stretch of a bond to one of its atoms is too low, by up to about half where that atom is much the lighter. The layer is held still too, so the stretch of a heavy atom's bond to one of its light atoms can be several times too low. The layer's copies are spectators, and whatever the equation names is added to them. Every structure has that same count, which stay whole on the slab but are arranged anew, and its energy is taken against the layer alone, as its own search arranged it, which needn't be the lowest way. What is added can squeeze the spectators into the rest of a small cell, which can cost more than on a wide face at this coverage. Only a metal atom that is added, bare or in a complex, may bond to spectators, and not if one of its ligands is their like. Any other bond to one counts as another species, and so as another step. Whether such a layer would form, or last at a process's temperature, isn't tested here.", "the_layer_alone_in_rev-vdW-DF2": {"copies_by_their_bonds": {"Cl to 3 Rh": 4, "Cl to 2 Rh": 2}}, "known_errors": ["Against 9 binding energies of H, O and small molecules on Ru, Rh and Ir, derived from measurements, the mean absolute error was 0.33 eV (29% of the mean size) in rev-vdW-DF2, 0.49 (43%) in r²SCAN+rVV10, 0.33 (29%) in optB88-vdW and 0.29 (25%) in RPBE. In rev-vdW-DF2, all of them were too strong. RPBE's error is mostly that of NH₃ and two alkanes, which it binds too weakly or not at all. In rev-vdW-DF2, 7 differences between them of over 0.2 eV (0.61 on average) were 25% off, and 100% had the right sign. So rev-vdW-DF2 missed our pass mark (0.2 eV and 25%, with differences under 50% off and 85% right in sign). Trends between faces are barely tested. No measured case had a halogen, a precursor or a large ligand, or was on Mo or a compound.", "That check is of clean faces. Among spectators only two values were checked, water's binding among O on Ru and CO's barrier to burning among O on Rh (with 0.44 of a layer, against the measured 0.5), and the mean absolute error was 0.18 eV (20% of the mean size) in rev-vdW-DF2, 0.33 (37%) in r²SCAN+rVV10, 0.18 (21%) in optB88-vdW and 0.27 (30%) in RPBE. These are too few for a pass.", "A lower arrangement may exist. A fragment that is no step's reactant has seldom had such a start.", "Of 161 random states and tops on covered faces, a search twice as long from another seed found one lower by over 0.1 eV for 29 (18%), by 1.12 eV at most, and only a higher one for 25. It found one for 1 of the 2 that had none.", "In 14 random cases with no spin in the narrower cells, VASP's r²SCAN+rVV10 gave the saddles' heights over their two ends within 0.008 eV of this program's on average (1.0% of their mean size), and 0.04 eV at worst."], "search": "The learned potential PET-MAD relaxed 72 starts, and then 32 changes to the lowest. Another learned potential relaxed the lowest again. DFT relaxed 4 of the proposed structures.", "reaction": "CH3CH(CH3)OH(g) → CH3CH(CH3)OH*", "its_energy_eV": {"covered": {"rev-vdW-DF2": -0.85, "r²SCAN+rVV10": -1.1, "optB88-vdW": -1.01, "RPBE": 0.19, "range": "1.29 eV, 164% of their mean size (0.25 eV without RPBE)", "signs": "differ, but only by RPBE's"}, "clean": {"rev-vdW-DF2": -0.83, "r²SCAN+rVV10": -1.03, "optB88-vdW": -0.9, "RPBE": 0.06}}, "rise_from_the_clean_face_eV": {"rev-vdW-DF2": -0.03, "r²SCAN+rVV10": -0.07, "optB88-vdW": -0.12, "RPBE": 0.13, "range": "0.25 eV, of values near zero (0.09 eV without RPBE)", "signs": "differ, but only by RPBE's"}, "in_rev-vdW-DF2": {"bonded": "O to 1 Rh", "bonded_on_the_clean_face": "O to 1 Rh", "bonds_to_the_slab_Å": {"O11–Rh(s)": [2.19]}, "own_bonds_Å": {"C1–C5": 1.52, "C5–C7": 1.52, "C5–O11": 1.47}, "bader_charge_e": 0.09, "bader_charges_e": {"C1": 0.02, "C5": 0.43, "C7": 0.02, "O11": -1.05}, "work_function_eV": {"the_layer_alone": 5.45, "with_it": 4.8}, "wavenumbers_cm-1": "51 65 85 95 127 164 230 236 297 375 395 502 792 892 905 916 1054 1126 1134 1241 1315 1344 1352 1369 1424 1427 1442 1449 2932 2942 2995 3001 3021 3024 3031 3531", "to_the_nearest_spectators_Å": ["H12–Cl(l) 2.36", "H6–Cl(l) 2.68", "H6–Cl(l) 2.77"], "structure_Å": "C1 0.00 0.00 4.26; H2 -0.67 -0.39 5.04; H3 0.47 -0.85 3.75; H4 0.79 0.59 4.75; C5 -0.79 0.85 3.28; H6 -1.52 0.23 2.75; C7 -1.48 2.04 3.92; H8 -2.05 2.61 3.17; H9 -0.76 2.71 4.40; H10 -2.19 1.69 4.69; O11 0.12 1.30 2.21; H12 0.74 1.98 2.55; Rh(s) -0.02 1.27 0.03; Cl(l) 2.81 2.90 1.90; Cl(l) -2.02 -2.29 1.99; Cl(l) -4.11 0.59 1.84"}, "run_times": ["a search for a fragment's layers with the learned potential PET-MAD (80 atoms): 1,320 s on 16 vCPUs (AMD EPYC).", "anneals by molecular dynamics, and relaxations with a learned potential, and not DFT (70 atoms): 82 s on one shared H100.", "relaxations with a learned potential, and not DFT, 2 runs (70 to 82 atoms): 1 to 2 s each on one shared H100.", "rev-vdW-DF2 relaxation of a slab in our DFT code, 8 runs (70 to 82 atoms): 43 to 190 s each on 16 vCPUs (AMD EPYC, Intel Xeon).", "rev-vdW-DF2 single point on a slab in our DFT code, with a search for lower electronic states, 4 runs (70 to 82 atoms): 23 to 658 s each on 16 vCPUs (AMD EPYC, Intel Xeon).", "a search for a fragment's poses with the learned potential PET-MAD (76 atoms): 473 s on 16 vCPUs (AMD EPYC).", "a search for a fragment's poses among spectators with the learned potential PET-MAD (82 atoms): 489 s on 16 vCPUs (Intel Xeon).", "r²SCAN+rVV10 single point on a slab in our DFT code, with a search for lower electronic states, 2 runs (70 to 82 atoms): 138 to 220 s each on 16 vCPUs (AMD EPYC).", "optB88-vdW single point on a slab in our DFT code, with a search for lower electronic states, 2 runs (70 to 82 atoms): 42 to 66 s each on 16 vCPUs (AMD EPYC).", "RPBE single point on a slab in our DFT code, with a search for lower electronic states, 2 runs (70 to 82 atoms): 34 to 67 s each on 16 vCPUs (AMD EPYC).", "rev-vdW-DF2 force constants of an adsorbate by finite differences in our DFT code, 2 runs (82 atoms): 1,614 to 1,716 s each on 16 vCPUs (Intel Xeon)."]}